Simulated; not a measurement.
{"formula": "Ca2ZnIn", "space_group": "P4/mmm", "property": "orbital make-up of the electronic states", "method": {"name": "r²SCAN, with Löwdin's projections of the states", "program": "our DFT code", "known_error": "In our tests on 61 crystals, our DFT code and VASP agreed within 0.05 eV on a centre and 1 point on a share nine times in ten, but another choice of orbitals often changes a share by 10 to 60% of itself, and typically moves a centre by 0.1 eV, or by 0.3 for an early metal's d and 0.7 for a metal's p."}, "notes": ["Our DFT code projects the states on free atoms' orbitals, made orthogonal by Löwdin's method, and our own script averages over energy, so counts and shares are approximate.", "A shell's centre is the mean energy of the middle 80% of its filled states, over all its element's atoms, and its marks are the means around their 10% and 90% points. Its count includes its share of the bonds, so a formally empty shell has one too.", "In our tests against measurement (in arXiv:1505.05245 and arXiv:2007.11150), r²SCAN put the d states of Zn and Cd 1.6 to 3.2 eV too high.", "Energies are from the Fermi level, and states are counted down to −17 eV. A shell may have gaps between its marks, so its centre is a mean and needn't be a level. Weight in a distant band can pull a mark far out, and the centre too.", "Densities of states are of both spins, and are converged to about 5%, except beside narrow peaks and in dips. Those at the Fermi level are averaged over about 0.1 eV, so beside a steep edge they take in its tail.", "The rest of the states lies in shells that aren't named, such as most elements' outer s, or in no orbital, as between the atoms. Most metals' empty p shells aren't projected on, so their neighbours' counts and shares take in part of that weight.", "The empty d shell of Ca is projected on for the shares, and not for the counts.", "The d shell of Ca is wide enough to take in part of the neighbours' states, so its weight at the Fermi level can be too high.", "These states are calculated without spin–orbit coupling, which would split In 5p."], "structure": {"cell": {"a": 5.365, "c": 3.692}, "sites": [["Ca", "2e", 0, 0.5, 0.5], ["Zn", "1a", 0, 0, 0], ["In", "1c", 0.5, 0.5, 0]], "relaxed_in": "r²SCAN", "starting_structure": "a calculated one from the Alexandria database"}, "values": {"filled_shells": {"Zn 3d": {"electrons_per_atom": 10.0, "centre_eV": -7.12, "lower_mark_eV": -7.2, "upper_mark_eV": -7.1}, "In 5s": {"electrons_per_atom": 1.6, "centre_eV": -5.17, "lower_mark_eV": -6.5, "upper_mark_eV": -2.6}, "In 5p": {"electrons_per_atom": 3.3, "centre_eV": -1.27, "lower_mark_eV": -3.8, "upper_mark_eV": -0.3}}, "states_at_the_fermi_level_per_eV_per_atom": 0.4, "mean_states_per_eV_per_atom_in_ranges_from_the_fermi_level": {"−1.5 to 0 eV": 0.64, "−0.3 to 0 eV": 0.57, "0 to 0.3 eV": 0.27, "0 to 1.5 eV": 0.41}, "shares_at_the_fermi_level_percent": {"Ca 3d": 40, "In 5p": 35, "In 5s": 2, "the rest": 23}, "states_at_the_fermi_level_per_eV_per_atom_of_its_element": {"Ca 3d": 0.33, "Zn 3d": 0.005, "In 5s": 0.024, "In 5p": 0.57}}, "ground_state": {"method": "r²SCAN", "program": "our DFT code", "energy_above_hull_meV_per_atom": 33, "magnetic_order": "none"}, "notes_on_the_results": {"notes": ["Within 1.5 eV of the Fermi level the density of states, per eV and atom and averaged over about 0.1 eV, is highest (0.94) at −0.85 eV. It stays above half of that from −1.18 to −0.08 eV. Within 1.5 eV of the Fermi level it is lowest (0.26) at +0.20 eV."]}, "run_times": {"this_property": ["Our DFT code, r²SCAN single point with density of states, 2 runs (4 atoms, 490 k-points, 2,592-point k-mesh for the density of states): 27 to 28 s each on 4 vCPUs (Intel Xeon).", "Of these, the runs added for the analysis of the shells (methods run: r²SCAN) used 1.8 vCPU-minutes.", "Of these, the runs added for the analysis of the Fermi level (methods run: r²SCAN) used 1.9 vCPU-minutes.", "A calculation may also rest on runs that weren't added for it."]}}